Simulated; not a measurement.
{"formula": "Ti2Ta4Ge3C3", "space_group": "C2/c", "property": "relaxed structure and formation energy", "method": {"name": "r²SCAN", "program": "dft", "known_error": "On alloys and other crystals with few anions or none in our tests, it missed measured formation enthalpies by 0.05 eV per atom and volumes by 1.5% on average. Its competing phases and elements may have used any of our builds. Put on one zero, their energies agreed within 0.13 meV per atom in nine of ten, but about one magnetic run in fifty ended in another state."}, "notes": ["A learned potential took the relaxation's first steps, and DFT finished it. No distortion of lower symmetry was looked for, except any that an order of spins or orbitals brings, so the crystal may be unstable against one.", "The values with spin–orbit coupling rest on a further run, with no atom moved. All the others leave it out.", "The hull is built from a list of measured and predicted phases of these elements, in the same method. Most of those were relaxed by a learned potential and then loosely by DFT, which in a few left the potential's cell as it was.", "In our tests the cohesive energies of 22 transition metals missed by 0.4 eV per atom on average, and a compound carries its elements' errors in proportion.", "The states at the Fermi level are averaged over about 0.1 eV.", "A label such as Ta1 counts that element's sites, in the structure's order.", "The formation energy is relative to ω-Ti (lower in r²SCAN than its usual form), bcc Ta, diamond Ge and graphite.", "Our list of phases has no other structure of this formula, so none was compared."], "values": {"formation_energy_eV_per_atom": -0.665, "energy_above_hull_meV_per_atom": 0, "cohesive_energy_eV_per_atom": 6.97, "band_gap_eV": 0.0, "states_at_fermi_level_per_eV_per_atom": 0.51, "unenhanced_sommerfeld_coefficient_mJ_per_K2_per_mol_of_atoms": 1.21, "density_g_per_cm3": 10.75, "volume_Å3_per_atom": 13.82, "magnetic_order": "none", "formation_energy_with_spin_orbit_eV_per_atom": -0.664, "band_gap_with_spin_orbit_eV": 0.0, "states_at_fermi_level_with_spin_orbit_per_eV_per_atom": 0.52, "dimensions_of_bonding": 3, "is_polar": false, "nearest_neighbours_Å": {"Ti–C": 2.15, "Ta–C": 2.17, "Ti–Ge": 2.68}, "neighbours": {"Ti": "3 C (2 at 2.15 and 1 at 2.17 Å), 3 Ge (2 at 2.68 and 1 at 2.69 Å), 1 Ti at 2.93 Å and 8 Ta at 2.96 to 3.19 Å", "Ta1 and Ta2": "3 C at 2.17 to 2.20 Å, 3 Ge at 2.72 to 2.73 Å, 4 Ti at 2.96 to 3.19 Å and 5 Ta at 2.99 to 3.19 Å", "Ge1 and Ge2": "2 Ti at 2.68 to 2.69 Å, 4 Ta at 2.72 to 2.73 Å and 2 Ge at 3.06 to 3.07 Å", "C1": "4 Ta (2 at 2.17 and 2 at 2.18 Å) and 2 Ti at 2.17 Å [CTa₄Ti₂ octahedron, angles 86 to 94°]", "C2": "2 Ti at 2.15 Å and 4 Ta (2 at 2.17 and 2 at 2.20 Å) [CTi₂Ta₄ octahedron, angles 86 to 94°]"}, "lowest_mixture_of_other_formulas": [{"formula": "Ti4Ta2Ge3C3", "space_group": "C2/c", "share_of_atoms": 0.357, "formation_energy_eV_per_atom": -0.792, "structure_is_from": "OQMD"}, {"formula": "Ta10Ge6C", "space_group": "P-31m", "share_of_atoms": 0.304, "formation_energy_eV_per_atom": -0.458, "structure_is_by_analogy": true}, {"formula": "TiTa2C3", "space_group": "Immm", "share_of_atoms": 0.286, "formation_energy_eV_per_atom": -0.848, "structure_is_from": "Alexandria"}, {"formula": "Ge", "share_of_atoms": 0.054}], "energy_above_that_mixture_meV_per_atom": -1}, "structure": {"cell": {"a": 9.498, "b": 5.507, "c": 13.073, "beta": 104}, "sites": [["Ti", "8f", 0.0519, 0.0821, 0.909], ["Ta", "8f", 0.1142, 0.4143, 0.0929], ["Ta", "8f", 0.2204, 0.4177, 0.407], ["Ge", "4e", 0, 0.5954, 0.25], ["Ge", "8f", 0.161, 0.0784, 0.2503], ["C", "4c", 0.25, 0.25, 0], ["C", "8f", 0.0824, 0.2473, 0.5]], "relaxed_in": "r²SCAN", "before_relaxation": {"source": "a calculated one from the Open Quantum Materials Database", "space_group": "C2/c", "cell": {"a": 9.497, "b": 5.484, "c": 13.279, "beta": 103.8}, "sites": [["Ti", "8f", 0.052, 0.0828, 0.9096], ["Ta", "8f", 0.1139, 0.4135, 0.0923], ["Ta", "8f", 0.2208, 0.4176, 0.4077], ["Ge", "4e", 0, 0.5935, 0.25], ["Ge", "8f", 0.16, 0.0755, 0.2505], ["C", "4c", 0.25, 0.25, 0], ["C", "8f", 0.083, 0.2488, 0.5]]}}, "notes_on_the_results": {"notes": ["Through its 3 C, Ti shares edges with 1 Ti and 2 Ta, and corners with 1 Ti (Ti–C–Ti 180°) and 8 Ta. Through its 3 C, each Ta shares edges with 1 Ti and 2 Ta, and corners with 4 Ti and 5 Ta (Ta–C–Ta 93 to 180°). That count leaves out Ge.", "The relaxed crystal is itself among the listed phases, one from OQMD.", "No lower state came from starting with parallel or opposed spins."]}, "run_times": {"relaxation_and_ground_state": ["The learned potential PET-MAD, first guess at the structure, which DFT may not use (24 atoms): 11 s on 4 vCPUs (Intel Xeon).", "r²SCAN single point, 12 runs: from 8 s (24 atoms, 96 k-points, light settings) to 45 s (24 atoms, 288 k-points) on 16 vCPUs, summing to 4.7 min.", "r²SCAN relaxation, 2 runs (24 atoms): 22 s (120 k-points, 6 steps) and 57 s (288 k-points, 5 steps) on 16 vCPUs (Intel Xeon).", "r²SCAN single point with band energies (24 atoms, 147 k-points, bands at 219 k-points): 41 s on 16 vCPUs (Intel Xeon).", "r²SCAN single point with density of states (24 atoms, 54 k-points, 432-point k-mesh for the density of states): 15 s on 16 vCPUs (Intel Xeon).", "r²SCAN+SOC single point with density of states (24 atoms, 54 k-points, 432-point k-mesh for the density of states): 71 s on 16 vCPUs (Intel Xeon).", "Together these used 2.2 vCPU-hours."]}}